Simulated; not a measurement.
{"formula": "LaPt2", "space_group": "P6/mmm", "property": "Bader charges", "method": {"name": "r²SCAN, with Bader's analysis of the density", "program": "our DFT code", "known_error": "In our tests on over 100 crystals, our DFT code's and VASP's mean charges of an element differed by 0.01 e in the median, and by about 0.3 e at most, in perchlorates, where our DFT code's match a calculation with all the electrons."}, "notes": ["A Bader charge is not an oxidation state: in a salt it's usually smaller, and in an alloy it also counts how the atoms share the space.", "Our own script averages the atoms' charges, and gives any maximum of the density on a bond between two like atoms of a non-metal or metalloid to those atoms.", "Electrons between the atoms, as in an electride, count as an atom's unless the density has a maximum there.", "The values leave out spin–orbit coupling."], "caution": "The crystal's structure or ground state is in some doubt; see the notes after the results.", "values": {"mean_charges_e": {"La": 1.75, "Pt": -0.88}, "mean_basin_volumes_Å3": {"La": 20.6, "Pt": 24.2}}, "structure": {"cell": {"a": 4.479, "c": 3.97}, "sites": [["La", "1a", 0, 0, 0], ["Pt", "2d", "1/3", "2/3", 0.5]], "relaxed_in": "r²SCAN", "starting_structure": "a calculated one from the Alexandria database"}, "ground_state": {"method": "r²SCAN", "program": "our DFT code", "energy_above_hull_meV_per_atom": 80, "magnetic_order": "ferromagnetic", "kind_of_order_is_decided_in_this_method": false}, "notes_on_the_results": {"notes": ["The remaining notes are on the crystal's structure and ground state.", "Another structure of this formula, a measured one (COD 1523578) in space group Fd-3m, lies 70 meV per atom below the crystal.", "The magnetic order is undecided, since the lowest states are too close to rank with confidence. DFT often gives a metal weak moments that the real one lacks, so this one's may not be real.", "The moments vanish in a run with spin–orbit coupling, so the magnetic order that is given may exist only without it."]}, "run_times": {"this_property": ["Our DFT code, r²SCAN single point with Bader charges (3 atoms, 3,825 k-points, spin-polarised): 64 s on 4 vCPUs (Intel Xeon)."]}}